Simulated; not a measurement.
{"formula": "Lu3Al2", "space_group": "P4_2/mnm", "property": "phonon-limited electrical resistivity", "method": {"name": "An attempt at harmonic phonons and their coupling to the electrons by linear response in r²SCAN, without spin–orbit coupling, and then at the Boltzmann equation, whose result our own script scales to the converged plasma energy", "program": "dft", "known_error": "In our tests it gave 0.35 to 1.6 times the measured resistivities of 37 compounds, and typically 0.85 times."}, "notes": ["The DFT code relaxed the crystal again in r²SCAN, where its volume is the same. Linear response gave its harmonic phonons and their coupling to the electrons, on a mesh that stands for a supercell 14 Å wide. The electrons' smearing of 0.4 eV, with which the phonons were calculated, can hide a weak charge-density wave. For the sums over the Fermi surface, the phonons and their coupling were interpolated onto a much denser mesh."], "caution": "Some of these results are doubtful; see the notes after them.", "structure": {"cell": {"a": 7.994, "c": 7.406}, "sites": [["Lu", "4d", 0, 0.5, 0.25], ["Lu", "4f", 0.1517, 0.1517, 0], ["Lu", "4g", 0.2984, 0.7016, 0], ["Al", "8j", 0.3804, 0.3804, 0.1998]], "relaxed_in": "r²SCAN", "starting_structure": "a calculated one from the Materials Project"}, "values": {"resistivity_300K_microohm_cm": null}, "ground_state": {"method": "r²SCAN", "program": "dft", "energy_above_hull_meV_per_atom": 8, "magnetic_order": "antiferromagnetic"}, "notes_on_the_results": {"notes": ["No value is given. The ground state has moments, which a run in PBEsol didn't keep, and this calculation is of the crystal without them.", "The run's numbers follow all the same. They may be far off.", "By the Boltzmann equation, phonons give a perfect crystal 128 μΩ cm at 300 K, as the inverse of its mean conductivity. It is 134 in the plane of a and b, and 119 along c.", "Carriers, in r²SCAN: a plasma energy of 1.63 eV, 0.54 states per eV per atom at the Fermi level, and a root mean square speed of 0.21 × 10⁶ m/s. The plasma energy is a root mean square over directions. It is 1.62 in the plane of a and b, and 1.66 along c. The density of states is averaged over much less than 0.1 eV, and a mean over that range differs from it.", "Scattering: λ = 0.31, and λ_tr = 0.32 with each collision counted by how much it turns the current. Half of λ_tr comes from phonons under 9.7 meV. The lifetime, by Drude's formula, is 14.3 fs.", "In μΩ cm, the resistivity is 1207 λ_tr over the square of the plasma energy in eV, times 0.97 for how fully 300 K excites the phonons, and times 0.91 for the rest: the current favours the states that scatter least, and the bands change within kT of the Fermi level. With only the temperature and the phonons' excitation changed, as in Ziman's formula, it rises by 0.353% per K at 300 K, and falls to 24.6 μΩ cm at 77 K, where that formula errs high. Half of the resistivity at 77 K comes from phonons under 9.0 meV.", "The mean free path, weighted by the current, is 3.71 nm. A square wire 8 nm wide along c, the best of three directions at right angles, would have 159 μΩ cm, if its walls scatter every electron diffusely. Wires in other directions may differ: in our two tests on cubic metals, they gave up to 7% more in NiAl, and about twice as much in ReO₃.", "By Drude's formula, the resistivity is scaled from the plasma energy on the Fermi surface's mesh to the converged one. The mean free path isn't scaled, and its change with the mesh isn't given. With an eighth of the points on the mesh for the Fermi surface, the resistivity comes out 2% lower, and changes by up to 2% along single directions, and the wire's differs by 1%. The full mesh's density of states is within 3% of the converged one. The phonons' own mesh wasn't refined. At q = (0, 0, 0.5), q = (0.5, 0, 0) and q = (0.5, 0.5, 0.5) in the reciprocal axes of the cell that is given, where a distortion would double the primitive cell, the phonons are merely interpolated, so an instability there could be missed.", "The remaining notes are on the crystal's structure and ground state.", "Learned potentials relaxed some other structures of this formula and put them higher, and DFT didn't calculate them, so one may still be lower.", "Only some starts reach its moments, and DFT often gives such a metal moments that the real one lacks, so this one's may not be real."]}, "run_times": {"this_property": ["r²SCAN single point (20 atoms, 3×3×3 k-mesh): 21 s on 4 vCPUs (Intel Xeon).", "r²SCAN single point (20 atoms, 200 k-points): 23 s on 16 vCPUs (Intel Xeon).", "r²SCAN relaxation (20 atoms, 5×5×5 k-mesh, 2 steps): 21 s on 16 vCPUs (Intel Xeon).", "r²SCAN DFPT electron–phonon coupling with its ground state, Boltzmann resistivity and Eliashberg equations (20 atoms, 32 k-points, 4-point q-mesh, 864-point fine k- and q-mesh): 4.2 h on 60 vCPUs (Intel Xeon).", "Together these used 251 vCPU-hours."]}}